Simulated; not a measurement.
{"property": "hyperfine couplings of a paramagnetic defect, as ESR and ENDOR would see them", "host": "anatase TiO₂", "formula": "TiO2", "defect": "F on a site of O next to Y on a site of Ti", "symbol": "F_O–Y_Ti", "charge": 1, "spin_S": "1/2", "method": "Every coupling is calculated by DFT, and not measured, in the plane-wave PAW program VASP 6.6.1 (a patched build), with the tensors as in Szász, Hornos, Marsman and Gali (Phys. Rev. B 88, 075202). Each is under its method's name: the screened hybrid HSE06; DD-PBE0, an unscreened hybrid with a share of 1/ε∞ = 0.166 of exact exchange (with ε∞ from r²SCAN in our DFT code); the meta-GGA r²SCAN; or the GGA PBEsol. With less exact exchange a trapped carrier tends to spread further. The cell has 162 sites, on r²SCAN's lattice from our DFT code, with the Γ point alone, a cutoff of 400 eV and the PAW files F, O, Ti_sv and Y_sv. The starting structure and the spin came from an earlier search over sites, shapes and spins, in r²SCAN and HSE06 in our DFT code. HSE06 relaxed it at that spin, aiming at forces under 0.05 eV/Å. Each method was then made self-consistent at that one structure and spin, from HSE06's orbitals. The contact term includes VASP's perturbative term for the core's polarisation at F, O and Ti, which VASP finds with a GGA's potential in every method. It leaves out the frozen core's polarisation at Y. The calculation is scalar-relativistic, with no spin–orbit coupling, and so has no g shift and no orbital term. It has no vibrations either. Nuclear spins, moments and abundances are from EasySpin's table, after Stone (IAEA INDC(NDS)-0658 and 0650).", "lab_check": "For nuclei other than transition-metal guests' own, the method passed its check against 73 measured couplings of 45 centres: HSE06's median error in a coupling's size was 7%, with 65 within 30%. DD-PBE0's was 7%, r²SCAN's 10% and PBEsol's 19%. HSE06's median error in 16 measured quadrupole couplings' sizes was 8%, and 58 of 71 centres had the point group of their source's model. Signs weren't checked, and many of the measured values were read from abstracts or from others' tables. Another 8 measured centres have no finished calculation.", "known_error": "In tests in HSE06 on a few centres, the largest coupling of the atom with the most spin changed by up to 7% in a cell twice as large (5 centres, in SiC, AlN, Si₃N₄ and HfO₂), by up to 3% with a higher cutoff and finer grids (9 centres), and by under 1% when relaxed further (10). In the first two of those tests, weaker couplings changed by up to 11% and 6%. All of those were at the Γ point. For five more centres in smaller cells of InGaZnO₄, In₂O₃ and ZnO, three of them at a mean-value point, the higher cutoff and finer grids changed none by over 4%. In narrower gaps the spin reaches further, and the errors are larger: for Se⁺ in Si, in PBEsol, 512 sites on a mesh changed the nearest Si's coupling by about 20%, and a weaker one by over a factor of two. Each PAW file was tested on a few small radicals or free ions, against all-electron X2C in PySCF in the same functional, with the coupling's operator by our own code. Each isotope below has VASP's error in a for the worst test with s-like spin, and for the worst with pure p or d spin, whose a comes from polarisation alone, where there was such a test. Those errors are percentages of the all-electron HSE06 value, and a positive one lies on the side away from zero. With p or d spin, much of r²SCAN's and PBEsol's difference from HSE06 in a is this error in the core's treatment, so b and the atoms' spins compare the functionals more fairly. The field gradients weren't tested in that way. Quadrupole couplings of B, Zn, Ga, Ge and In may be somewhat off. Searching 61 defects again, with three times the random moves, found a lower state at 7 of their 183 stable charges (4%).", "definitions": "Couplings are for H = S·A·I, with the state's whole spin S, and include the sign of the isotope's magnetic moment. The isotropic part a is the contact term. The axial part b is half of the dipolar principal value of largest size, so an axial tensor has a + 2b along its axis and a − b across it. At g = 2, 28.0 MHz splits a line by 1 mT. Vzz is the electric field gradient's principal value of largest size, and η is |Vxx − Vyy|/|Vzz|. In the methods other than HSE06, b and Vzz are from the principal values whose axes lie nearest to HSE06's. An atom's spin is the net spin, in electrons, of all the space that is nearer to it than to any other atom, so a vacancy's is shared among its neighbours. The parts by angular momentum are those within its PAW sphere, which misses much of a diffuse orbital and can take in some of a neighbour's. Places are in Å from the defect's middle. They and the axes are in the Cartesian frame of the primitive cell below. A small v is a vacancy.", "notes": ["The search met a lower state, at this charge or another, in which the host had rearranged further or another defect had formed. That state wasn't taken as a start."], "structure_in_HSE06": {"in_words": "One F lies on a 3-fold site of O, with 2 Ti at 2.16 to 2.18 Å, 1 Y at 2.22 Å and 6 O at 2.63 to 2.75 Å. One Y lies on a 6-fold site of Ti, with 5 O at 2.14 to 2.33 Å and 1 F at 2.22 Å. Those two atoms are 2.22 Å apart.", "atoms_as_element_x_y_z_spin": ["F 0.00 0.00 -1.11 0.00", "Y 0.00 0.00 1.11 0.00", "O 0.01 -2.05 0.53 0.00", "O 2.06 -0.01 1.70 0.00", "O 0.01 2.07 0.54 0.00", "O -2.06 -0.01 1.69 0.00", "Ti 0.00 -2.15 -1.37 0.00", "Ti -0.01 2.16 -1.36 0.00", "O 0.00 0.00 3.44 0.90"]}, "spin_on_all_atoms_by_element": {"HSE06": {"F": 0.0, "O": 1.05, "Ti": -0.05, "Y": 0.0}, "DD-PBE0": {"F": 0.0, "O": 1.05, "Ti": -0.05, "Y": 0.0}, "r²SCAN": {"F": 0.0, "O": 1.05, "Ti": -0.05, "Y": 0.0}, "PBEsol": {"F": 0.0, "O": 1.05, "Ti": -0.05, "Y": 0.0}}, "isotopes": {"⁸⁹Y": {"I": "1/2", "γ/2π_MHz/T": -2.095, "natural_abundance_percent": 100.0, "tests_on_radicals": {"with pure d spin": "none", "with s-like spin": {"all_electron_a_in_HSE06_MHz": -782, "VASP's_error_percent": {"HSE06": 3, "r²SCAN": 4, "PBEsol": 3}}, "VASP's_error_in_b_in_HSE06_percent": 8}}, "¹⁹F": {"I": "1/2", "γ/2π_MHz/T": 40.078, "natural_abundance_percent": 100.0, "tests_on_radicals": {"with s-like spin": {"all_electron_a_in_HSE06_MHz": 999, "VASP's_error_percent": {"HSE06": -1, "r²SCAN": 7, "PBEsol": 0}}, "with pure p spin": {"all_electron_a_in_HSE06_MHz": 153, "VASP's_error_percent": {"HSE06": 32, "r²SCAN": 205, "PBEsol": 59}}, "VASP's_error_in_b_in_HSE06_percent": 1}}, "¹⁷O": {"I": "5/2", "γ/2π_MHz/T": -5.774, "Q_barn": -0.0256, "natural_abundance_percent": 0.038, "tests_on_radicals": {"with s-like spin": {"all_electron_a_in_HSE06_MHz": -275, "VASP's_error_percent": {"HSE06": 3, "r²SCAN": 15, "PBEsol": 6}}, "with pure p spin": {"all_electron_a_in_HSE06_MHz": -58.8, "VASP's_error_percent": {"HSE06": 5, "r²SCAN": 69, "PBEsol": 19}}, "VASP's_error_in_b_in_HSE06_percent": 2}}, "⁴⁷Ti": {"I": "5/2", "γ/2π_MHz/T": -2.404, "Q_barn": 0.302, "natural_abundance_percent": 7.44, "tests_on_radicals": {"with pure d spin": {"all_electron_a_in_HSE06_MHz": 54.8, "VASP's_error_percent": {"HSE06": 21, "r²SCAN": -7}}, "with s-like spin": {"all_electron_a_in_HSE06_MHz": -40.1, "VASP's_error_percent": {"HSE06": -18, "r²SCAN": 28, "PBEsol": -20}}, "VASP's_error_in_b_in_HSE06_percent": 6}}}, "about_the_shells": "No symmetry was imposed on the runs. The approximate point group has those of the crystal's operations that keep the nearby atoms within 0.07 Å (0.2 Å in a flexible network, if its bonds match), and the main spins and their couplings within 15%, in HSE06 or on a mesh if one was run. Spins and tensors are averaged over it, since the supercell and its k-point often have less symmetry than the defect. Where they split like nuclei by more than that, the group found is too low. A shell is the nuclei of one element that lie about as far from the defect's middle and whose principal values match within about 5% of the largest, by symmetry or by chance. Its values are their mean, and its place, neighbours and axis are those of one of them. Only the defect's own atoms, those with the most spin and the most strongly coupled are given, and none that lies nearly as close to the defect's image in the next cell. The values are for one frozen structure, whose spin can be gathered on fewer atoms than ESR finds. A real centre that hops or tunnels between like distortions shows their average, and one on another of the host's sites may differ.", "approximate_point_group": "C2v", "shells": [{"nucleus": "⁸⁹Y", "count": 1, "role": "the defect's own", "place_Å": "0.00 0.00 1.11", "from_the_nearest_atom_with_the_most_spin_Å": 2.33, "neighbours": "5 O at 2.14 to 2.33 Å and 1 F at 2.22 Å", "spin_on_each_atom": {"HSE06": -0.002, "DD-PBE0": -0.002, "r²SCAN": -0.002, "PBEsol": -0.001}, "spin_in_its_sphere_in_HSE06": {"s": -0.001, "p": -0.002, "d": -0.004}, "isotropic_a_MHz": {"HSE06": 5.13, "DD-PBE0": 4.79, "r²SCAN": 5.3, "PBEsol": 4.29}, "axial_b_MHz": {"HSE06": -0.46, "DD-PBE0": -0.44, "r²SCAN": -0.45, "PBEsol": -0.37}, "principal_values_in_HSE06_MHz": [5.8, 5.37, 4.21], "axis_of_b_in_HSE06": "0.00 1.00 0.00"}, {"nucleus": "¹⁹F", "count": 1, "role": "the defect's own", "place_Å": "0.00 0.00 -1.11", "from_the_nearest_atom_with_the_most_spin_Å": 4.55, "neighbours": "2 Ti at 2.16 to 2.18 Å and 1 Y at 2.22 Å", "spin_on_each_atom": {"HSE06": -0.001, "DD-PBE0": -0.001, "r²SCAN": -0.001, "PBEsol": -0.001}, "isotropic_a_MHz": {"HSE06": -3.7, "DD-PBE0": -3.62, "r²SCAN": -4.26, "PBEsol": -3.89}, "core's_part_of_a_in_HSE06_MHz": 0.58, "axial_b_MHz": {"HSE06": -0.1, "DD-PBE0": -0.1, "r²SCAN": -0.19, "PBEsol": -0.16}, "principal_values_in_HSE06_MHz": [-3.91, -3.67, -3.53], "axis_of_b_in_HSE06": "0.00 0.00 1.00"}, {"nucleus": "¹⁷O", "count": 1, "role": "the one with the most spin in HSE06", "place_Å": "0.00 0.00 3.44", "neighbours": "2 Ti at 2.13 to 2.14 Å and 1 Y at 2.33 Å", "spin_on_each_atom": {"HSE06": 0.897, "DD-PBE0": 0.863, "r²SCAN": 0.842, "PBEsol": 0.715}, "spin_in_its_sphere_in_HSE06": {"s": 0.013, "p": 0.709}, "isotropic_a_MHz": {"HSE06": -48.8, "DD-PBE0": -41.5, "r²SCAN": -98.4, "PBEsol": -26.4}, "core's_part_of_a_in_HSE06_MHz": 112, "axial_b_MHz": {"HSE06": -130, "DD-PBE0": -126, "r²SCAN": -124, "PBEsol": -103}, "principal_values_in_HSE06_MHz": [-310, 83.0, 80.4], "axis_of_b_in_HSE06": "0.00 1.00 0.00", "quadrupole_coupling_eQVzz/h_MHz": {"HSE06": -14.7, "DD-PBE0": -14.1, "r²SCAN": -13.7, "PBEsol": -10.9}, "η_in_HSE06": 0.29}, {"nucleus": "¹⁷O", "count": 4, "place_Å": "1.86 -1.87 3.94", "from_the_nearest_atom_with_the_most_spin_Å": 2.69, "neighbours": "3 Ti at 1.92 to 1.99 Å", "spin_on_each_atom": {"HSE06": 0.035, "DD-PBE0": 0.041, "r²SCAN": 0.046, "PBEsol": 0.063}, "spin_in_its_sphere_in_HSE06": {"s": 0.001, "p": 0.031}, "isotropic_a_MHz": {"HSE06": -9.53, "DD-PBE0": -9.01, "r²SCAN": -11.8, "PBEsol": -7.63}, "core's_part_of_a_in_HSE06_MHz": 5.13, "axial_b_MHz": {"HSE06": -6.26, "DD-PBE0": -7.2, "r²SCAN": -7.87, "PBEsol": -10.0}, "principal_values_in_HSE06_MHz": [-22.1, -3.33, -3.21], "axis_of_b_in_HSE06": "0.86 -0.45 0.23", "quadrupole_coupling_eQVzz/h_MHz": {"HSE06": 1.18, "DD-PBE0": 1.13, "r²SCAN": 1.06, "PBEsol": 1.12}, "η_in_HSE06": 0.96}, {"nucleus": "⁴⁷Ti", "count": 2, "place_Å": "-2.13 0.01 3.60", "from_the_nearest_atom_with_the_most_spin_Å": 2.14, "neighbours": "6 O at 1.82 to 2.14 Å", "spin_on_each_atom": {"HSE06": -0.019, "DD-PBE0": -0.019, "r²SCAN": -0.021, "PBEsol": -0.019}, "spin_in_its_sphere_in_HSE06": {"s": -0.001, "p": -0.003, "d": -0.018}, "isotropic_a_MHz": {"HSE06": 2.77, "DD-PBE0": 2.56, "r²SCAN": 3.92, "PBEsol": 2.33}, "core's_part_of_a_in_HSE06_MHz": -0.94, "axial_b_MHz": {"HSE06": -0.15, "DD-PBE0": -0.14, "r²SCAN": -0.17, "PBEsol": -0.09}, "principal_values_in_HSE06_MHz": [3.0, 2.83, 2.47], "axis_of_b_in_HSE06": "-0.03 0.00 1.00", "quadrupole_coupling_eQVzz/h_MHz": {"HSE06": 29.0, "DD-PBE0": 28.2, "r²SCAN": 27.9, "PBEsol": 25.1}, "η_in_HSE06": 0.52}], "agreement_between_methods": {"about": "Each is against HSE06. The overlap is 1 − Σ|s − s′|/Σ(|s| + |s′|) over all atoms, and is 1 where their spins are the same. The counts and the mean are over the shells above that have a principal value of 5 MHz or more in HSE06, and the mean is of the changes' sizes, in the principal value whose axis lies nearest to that of HSE06's largest.", "DD-PBE0": {"overlap_of_the_atoms'_spins": 0.97, "shells_with_the_same_sign_of_a": "3 of 3", "same_strongest_shell": true, "mean_change_in_the_largest_principal_value_percent": 6}, "r²SCAN": {"overlap_of_the_atoms'_spins": 0.95, "shells_with_the_same_sign_of_a": "3 of 3", "same_strongest_shell": true, "mean_change_in_the_largest_principal_value_percent": 13}, "PBEsol": {"overlap_of_the_atoms'_spins": 0.83, "shells_with_the_same_sign_of_a": "3 of 3", "same_strongest_shell": true, "mean_change_in_the_largest_principal_value_percent": 23}}, "host_crystal": {"space_group": "I4_1/amd", "primitive_cell_Å": ["-3.7775 0.0000 0.0000", "0.0000 -3.7775 0.0000", "1.8888 1.8888 4.7904"], "supercell_matrix": [[2, -1, 2], [1, -2, -2], [4, 1, 1]], "nearest_image_Å": 12.8}, "run_times": ["a rough start in PBEsol or PBEsol+U, an HSE06 relaxation, and the couplings in HSE06 and then in the three other methods, in VASP (162 atoms): 11,009 s on 16 vCPUs (AMD EPYC)."]}